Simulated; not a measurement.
{"formula": "Ge3N4", "space_group": "Fd-3m", "property": "point defect", "of": {"defect": "interstitial Ge"}, "method": {"name": "DD-RSH-CAM supercell at one k-point, with the atoms held where r²SCAN left them after a search in PBEsol, and corrected for its size", "program": "VASP 6.6.1, with our DFT code for the band gap and the permittivities, and pydefect 0.10.1 for the correction", "known_error": "This sort of defect wasn't checked systematically, but donors' levels deeper than 0.1 eV were 0.4 eV from measured ones on average, and anion vacancies' 0.2 eV."}, "notes": ["Only its likeliest places were calculated, so a lower one may have been missed. Only the nearest neighbours are listed, so longer bonds may be left out.", "The remaining notes are on the crystal's structure and ground state.", "The gap in r²SCAN is typically 20 to 30% too narrow, by our tests."], "caution": "Some of these results are doubtful; see the notes after them.", "values": {"host_band_gap_eV": 3.83, "stable_charges": [4, 2, 0], "further_charges_may_be_stable": true, "transition_levels": [{"charges": "+4/+2", "above_valence_band_eV": 1.66, "below_conduction_band_eV": 2.17}, {"charges": "+2/0", "above_valence_band_eV": 3.11, "below_conduction_band_eV": 0.73}]}, "structure": {"origin_choice": 2, "cell": {"a": 8.215}, "sites": [["Ge", "8a", 0.125, 0.125, 0.125], ["Ge", "16d", 0.5, 0.5, 0.5], ["N", "32e", 0.2581, 0.2581, 0.2581]], "relaxed_in": "r²SCAN", "starting_structure": "a calculated one from the Materials Project"}, "ground_state": {"method": "r²SCAN", "program": "our DFT code", "energy_above_hull_meV_per_atom": 108, "magnetic_order": "none"}, "notes_on_the_results": {"notes": ["Charges from +4 to 0 were calculated, in a supercell of 84 atoms whose images lie 10.1 Å apart. There, at one mean-value k-point, away from Γ, VASP relaxed 22 defect structures with PBEsol, and then, with r²SCAN, the best at each charge that the defect held. A relaxation stops, often at its first step in the second functional, once it is predicted to gain under 4 meV more in the first or 8 meV in the second, and that gain is counted. One that runs out of steps may have up to 50 meV left. The size correction (after Kumagai and Oba) uses a static permittivity of 14.8.", "VASP then ran DD-RSH-CAM on five of the defect's structures and on the perfect cell, with the atoms held. Those are the states that were stable in r²SCAN or might become so, and the hybrid hasn't tested any other charge. The valence-band top is the perfect cell's highest level, moved by r²SCAN's step from its k-point to the true top, and the gap of 3.8 eV is DD-RSH-CAM's by our DFT code. DD-RSH-CAM's share of exact exchange falls from 100% at short range to 16% at long range, which is the inverse of the crystal's electronic permittivity, and is half way between at 0.3 Å.", "As the Fermi level rises through the gap, the defect's charge goes from +4 to +2, then 0. (+4/+2) lies 1.66 eV above the valence-band top and 2.17 eV below the conduction-band bottom. It takes more than one electron at once (negative U), and there the charge +3 lies 0.88 eV higher. (+2/0) lies 3.11 eV above the valence-band top and 0.73 eV below the conduction-band bottom. It takes more than one electron at once (negative U), and there the charge +1 lies 0.62 eV higher by a hydrogen-like estimate. No negative state was found to be stable in the gap.", "Counting from the valence-band top, the study from r²SCAN's energies, in HSE06's gap of 3.4 eV, has (+4/+2) at 1.56 eV; (+2/0) at 2.67 eV. That puts (+4/+2) 1.88 eV and (+2/0) 0.77 eV below HSE06's conduction-band bottom.", "At a charge of +2, it has 3 N at 1.81 to 1.87 Å and 1 Ge at 2.12 Å, and one Ge atom has moved 1.0 Å away from it. At a charge of 0, it has 3 N at 1.81 to 2.03 Å, and one Ge atom has moved 1.3 Å away from it. At a charge of +4, it has 5 N at 1.80 to 2.14 Å, and one Ge atom has moved 1.4 Å away from it.", "No run was made at a negative charge, since the search stops where PBEsol shows no level of the defect's own for more electrons, so such a state isn't ruled out.", "The remaining notes are on the crystal's structure and ground state.", "The crystal lies 108 meV per atom above another structure of this formula, one from the Materials Project in space group P31c."]}, "run_times": {"this_property": ["Our DFT code, r²SCAN DFPT permittivity and Born charges with their ground state (14 atoms, 5×5×5 k-mesh, further k-points of its own for the field's response): 10 s on 16 vCPUs (AMD EPYC).", "Our DFT code, RPA@r²SCAN dielectric matrix at one q-point with its ground state (14 atoms, 4 k-points, 1,244 empty bands, 150 eV screening cutoff): 7 s on 16 vCPUs (AMD EPYC).", "Our DFT code, DD-RSH-CAM single point (14 atoms, 4×4×4 k-mesh): 9 s on 16 vCPUs (AMD EPYC).", "Our DFT code, DD-RSH-CAM's screened stand-in single point with band energies (14 atoms, 4×4×4 k-mesh, bands at 1 k-point): 22 s on 16 vCPUs (AMD EPYC).", "Our DFT code, r²SCAN single point (14 atoms, 4×4×4 k-mesh): 5 s on 4 vCPUs (AMD EPYC).", "Our DFT code, HSE06 single point with band energies (14 atoms, 4×4×4 k-mesh, bands at 1 k-point): 16 s on 16 vCPUs (AMD EPYC).", "Our DFT code, r²SCAN single point with band energies (14 atoms, 5×5×5 k-mesh, bands at 4 k-points): 6 s on 4 vCPUs (AMD EPYC).", "Our DFT code, r²SCAN DFPT Γ-point phonons, permittivity and Born charges with their ground state (14 atoms, 5×5×5 k-mesh, further k-points of its own for the field's response): 42 s on 4 vCPUs (AMD EPYC 9R45).", "pydefect, finite-size charge corrections, 24 runs: 1 to 3 s each on 4 vCPUs (AMD EPYC), summing to 52 s.", "Its runs, timed or not, include those on the perfect crystal, and the semilocal search for the defect's structures."]}}